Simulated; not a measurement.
{"formula": "V3NiAu", "space_group": "I4mm", "property": "electric field gradients and quadrupole couplings", "method": {"name": "r²SCAN", "program": "our DFT code", "known_error": "These runs use our DFT code's usual PAW data, as the ground state did."}, "notes": ["The gradients are for atoms at rest. Vzz is the tensor's principal value of largest size. A coupling is the size of eQVzz/h, for the isotope's tabulated quadrupole moment Q (Stone, IAEA, INDC(NDS)-0833, 2021). A site's number counts its element's sites in the structure's order.", "Spin–orbit coupling is left out, which can move the gradients at and beside Au. In our tests it moved some heavy elements' by next to nothing, and Bi's in Bi₂Se₃ by over half.", "The gradients are those of the magnetic state, whose order, uneven filling of the orbitals or slight distortion can give a site a gradient or an asymmetry that the structure's symmetry forbids. Where it makes a site's atoms differ, the largest is given. An NQR line leaves out the hyperfine field of that order, which would split it.", "The remaining notes are on the crystal's structure and ground state.", "r²SCAN can give a metal moments that are too large, or that the real one lacks, and can choose the wrong order."], "caution": "Some of these results are doubtful; see the notes after them.", "structure": {"cell": {"a": 3.04, "c": 14.673}, "sites": [["V", "2a", 0, 0, 0], ["V", "2a", 0, 0, 0.1947], ["V", "2a", 0, 0, 0.5945], ["Ni", "2a", 0, 0, 0.7769], ["Au", "2a", 0, 0, 0.3871]], "relaxed_in": "r²SCAN", "starting_structure": "a calculated one from the Open Quantum Materials Database"}, "values": {"sites": {"V1": {"Vzz_1e21_V_per_m2": 1.49, "asymmetry": 0.01, "isotope": "51V", "quadrupole_coupling_size_MHz": 1.87, "highest_NQR_line_MHz": 0.4}, "V2": {"Vzz_1e21_V_per_m2": 1.0, "asymmetry": 0.0, "isotope": "51V", "quadrupole_coupling_size_MHz": 1.26, "highest_NQR_line_MHz": 0.27}, "V3": {"Vzz_1e21_V_per_m2": 2.26, "asymmetry": 0.0, "isotope": "51V", "quadrupole_coupling_size_MHz": 2.85, "highest_NQR_line_MHz": 0.61}, "Ni": {"Vzz_1e21_V_per_m2": -3.09, "asymmetry": 0.12, "isotope": "61Ni", "quadrupole_coupling_size_MHz": 12.1, "highest_NQR_line_MHz": 6.07}, "Au": {"Vzz_1e21_V_per_m2": -11.6, "asymmetry": 0.03, "Vzz_axis": "along c (towards a neighbouring V)", "isotope": "197Au", "quadrupole_coupling_size_MHz": 154, "highest_NQR_line_MHz": 76.8}}}, "ground_state": {"method": "r²SCAN", "program": "our DFT code", "energy_above_hull_meV_per_atom": 45, "magnetic_order": "antiferromagnetic", "kind_of_order_is_decided_in_this_method": false}, "notes_on_the_results": {"notes": ["By Löwdin's projections in our DFT code, Au's d orbitals hold 9.61 electrons, and dxy + dx²−y² − (dxz + dyz)/2 − dz² is +0.05, with z along the axis of Vzz. These counts move charge from anions to cations, so they compare only between sites with like neighbours, and to about 0.03 electron. A positive imbalance makes Vzz more positive, but uneven p orbitals, which aren't counted, often outweigh it.", "The gradient at Au is less sure than the known error says. Those of linear gold(I) were 11 to 38% too small, and those of square-planar gold(III) up to 1.9 mm/s off, most of all where the measured one is near zero.", "The gradient at Ni is less sure than the known error says. In our repeats of gradients over 0.3 × 10²¹ V/m² that passed our other checks, our DFT code's and VASP's sizes differed by over a quarter at 17 of 48 sites of Ni, against 4% of the sites of most other elements.", "At V1, V2, V3 and Ni, a coarser mesh of k-points may change the gradient by up to a quarter, or by 0.04 × 10²¹ V/m² where it is small."]}, "run_times": {"this_property": ["Our DFT code, r²SCAN single point with electric field gradients (10 atoms, 2,940 k-points, spin-polarised): 3.5 min on 16 vCPUs (Intel Xeon).", "Our DFT code, r²SCAN single point with electric field gradients on a coarser k-mesh as a check (10 atoms, 1,350 k-points, spin-polarised): 2.2 min on 16 vCPUs (Intel Xeon).", "Our DFT code, r²SCAN single point (10 atoms, 800 k-points, spin-polarised): 84 s on 16 vCPUs (AMD EPYC).", "Together these used 1.9 vCPU-hours."]}}